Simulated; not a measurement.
{"formula": "Rb4ZrS4", "space_group": "P4_2/nmc", "property": "electric field gradients and quadrupole couplings", "method": {"name": "r²SCAN+rVV10", "program": "dft", "known_error": "In our tests on 74 crystals, 83 quadrupole couplings of various elements lay typically 10% from the measured ones, and within 25% four times in five, though small ones can be far off."}, "notes": ["The gradients are for atoms at rest. Vzz is the tensor's principal value of largest size. A coupling is the size of eQVzz/h, for the isotope's tabulated quadrupole moment Q (Stone, IAEA, INDC(NDS)-0833, 2021).", "The remaining notes are on the crystal's structure and ground state.", "The gap in r²SCAN+rVV10 is typically 20 to 30% too narrow, by our tests."], "caution": "The crystal's structure or ground state is in some doubt; see the notes after the results.", "structure": {"origin_choice": 2, "cell": {"a": 9.148, "c": 7.335}, "sites": [["Rb", "8g", 0.25, 0.029, 0.6136], ["Zr", "2a", 0.75, 0.25, 0.75], ["S", "8g", 0.25, 0.5357, 0.0591]], "relaxed_in": "r²SCAN+rVV10", "starting_structure": "a calculated one from the Alexandria database"}, "values": {"sites": {"Rb": {"Vzz_1e21_V_per_m2": -2.62, "asymmetry": 0.71, "Vzz_axis": "at right angles to c", "isotope": "87Rb", "quadrupole_coupling_size_MHz": 8.47, "highest_NQR_line_MHz": 4.58}, "Zr": {"Vzz_1e21_V_per_m2": -0.011, "asymmetry": 0.0, "isotope": "91Zr", "quadrupole_coupling_size_MHz": 0.045, "highest_NQR_line_MHz": 0.014}, "S": {"Vzz_1e21_V_per_m2": 0.97, "asymmetry": 0.08, "isotope": "33S", "quadrupole_coupling_size_MHz": 1.62, "highest_NQR_line_MHz": 0.811}}}, "ground_state": {"method": "r²SCAN+rVV10", "program": "dft", "energy_above_hull_meV_per_atom": 9, "magnetic_order": "none"}, "notes_on_the_results": {"notes": ["The remaining notes are on the crystal's structure and ground state.", "The crystal lies 9 meV per atom above another structure of this formula, one built by analogy with a form of Rb₄SnS₄, in space group P-43n."]}, "run_times": {"this_property": ["r²SCAN+rVV10 single point with electric field gradients (18 atoms, 72 k-points): 33 s on 4 vCPUs (Intel Xeon)."]}}